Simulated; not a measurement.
{"series": "The residual resistivity of Al3Sc (L12) with H between the sites (begun at the place that a learned potential chose)", "what_changes": "their number", "about": "These values are gathered from the members' own records, and the series may have further members that aren't given here. A pair of members is compared in the methods that have both. The methods disagree on it if two put it in opposite orders, each by more than any stated margin, and it's otherwise too close to tell if one is within that margin. Signs are counted likewise. A percentage is null where the mean size is within the margin. Agreement between methods doesn't show that they're right.", "quantities": [{"quantity": "the residual resistivity, in µΩ·cm", "methods_and_checks": ["The Kubo–Greenwood formula on plane-wave DFT in VASP, with our own extrapolation from an added scattering rate η to none, in three random supercells of about 200 sites, with their atoms at rest after relaxations by a learned potential and then PBEsol. That potential alone chose the place between the sites. The cells' scatter leaves a value unsure by several per cent or more, in all the methods alike, so close members' order is unsure. We didn't calculate whether a crystal would hold so much disorder. We compared about 680 of our results with about 3 defects for each 100 sites, in PBEsol, with the dilute limit by another method and program, which they needn't match exactly. In hosts with ample carriers, about 530 defects with no spin gave a median of 0.99 times that limit, with four fifths between 0.78 and 1.22 times, and all between 0.3 and 2.5. Another 70 weak scatterers, whose limit is under 5 µΩ·cm, gave 0.8 to 2.3 times, and 34 that were run with spin 0.2 to 1.9. In semimetals and other hosts with few carriers, 46 gave 0.1 to 3.3 times. That leaves out the cases that we call unresolved and ten whose guests lay in another place, and no larger amount was compared. The functionals share these errors, so their spread is no bound on them. This method narrowly passed its lab check on crystals. r²SCAN (or PBEsol, for three with moments) was off by a factor of 1.32 on average, where our limit for passing is 1.35, against the measured residual resistivities of 21 crystals with 2 to 26% of vacancies or solutes. It gave 0.6 to 1.3 times the measured value, but 3.5 times for one nitride whose perfect crystal is unstable. It put in the right order all ten pairs that differ only in amount, and whose measured values differ by over 20%. None had interstitials or exchanged atoms, and none was of NiAl, TiN, Ru, Mo, Rh or Ir."], "members": [{"member": "2.9 for each 100 of all its sites", "r²SCAN": 10.6, "PBEsol": 10.4, "LDA": 10.2}, {"member": "5.8 for each 100 of all its sites", "r²SCAN": 22.4, "PBEsol": 20.8, "LDA": 20.4}, {"member": "12.0 for each 100 of all its sites", "r²SCAN": 38.9, "PBEsol": 36.4, "LDA": 36.0}], "agreement": {"margin": 2.0, "all methods": {"on_each_member's_sign": {"agree": 3, "disagree": 0}, "on_each_pair's_order": {"agree": 3, "disagree": 0}}, "PBEsol against r²SCAN": {"on_each_member's_sign": {"agree": 3, "disagree": 0}, "on_each_pair's_order": {"agree": 3, "disagree": 0}, "mean_difference": -1.43, "mean_absolute_difference_as_percent_of_the_mean_size": 6.0, "mean_absolute_difference_in_changes_between_members_as_percent_of_their_mean_size": 8.1}, "LDA against r²SCAN": {"on_each_member's_sign": {"agree": 3, "disagree": 0}, "on_each_pair's_order": {"agree": 3, "disagree": 0}, "mean_difference": -1.77, "mean_absolute_difference_as_percent_of_the_mean_size": 7.4, "mean_absolute_difference_in_changes_between_members_as_percent_of_their_mean_size": 8.8}}}]}